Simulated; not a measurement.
{"formula": "Sc5Cu4Zn", "space_group": "P4/mmm", "property": "optical response and colour of a metal", "method": {"name": "r²SCAN", "program": "dft", "known_error": "In our tests on 21 metals, its reflectance near 633 nm missed the measured one by 4 percentage points in the median, but by 19 to 28 in copper, TiN and AuAl₂, and in an earlier test by 38 in VN."}, "notes": ["The spectrum is that of independent particles, without local fields or spin–orbit coupling. The free electrons' damping isn't calculated, but taken as 0.1 eV. The transitions between bands are smeared by 0.1 eV, and their lifetimes, which would smooth peaks and dips, are left out.", "A reflectance is a flat surface's at normal incidence, and the colour is that of its mirror reflection in daylight. They and ε are means over polarisations. The film is free-standing and has that mean ε, and the sunlight is AM1.5G. The sphere is far smaller than the wavelength, and a value for a range is a mean over photon energy. The dip is the lowest clear local minimum from 390 to 750 nm, and its place is only rough.", "r²SCAN puts the filled d bands of Cu too high, so any transitions from them begin too low, in a true metal by some tenths of an eV.", "The lowest plasmon is taken as the first energy at which ε₁ rises through zero with an ε₂ under 2, or under 5 if that zero is sharp. The strongest peak of energy loss can lie far higher. Over 8 eV ε₁ often grazes zero, so the plasmon can be many eV wide, and another zero could have counted. Its energy hasn't been tested against measurement."], "structure": {"cell": {"a": 3.253, "c": 16.305}, "sites": [["Sc", "1a", 0, 0, 0], ["Sc", "2g", 0, 0, 0.1974], ["Sc", "2g", 0, 0, 0.3943], ["Cu", "2h", 0.5, 0.5, 0.0984], ["Cu", "2h", 0.5, 0.5, 0.2974], ["Zn", "1d", 0.5, 0.5, 0.5]], "relaxed_in": "r²SCAN", "starting_structure": "a calculated one from the Alexandria database"}, "values": {"unscreened_plasma_energy_of_free_electrons_eV": 4.97, "least_unscreened_plasma_energy_over_polarisations_eV": 4.63, "polarisation_of_plasmon_and_onset": "none, as they are those of the mean ε", "lowest_plasmon_eV": 13.05, "interband_onset_eV": null, "reflectance_percent": {"450 nm": 34, "550 nm": 37, "633 nm": 44, "650 nm": 45}, "permittivity_at_633_nm": {"ε1": -1.6, "ε2": 8.4}, "dip_in_reflectance": {"wavelength_nm": 480, "reflectance_percent": 33}, "interband_ε2": {"0.5 eV": 76, "0.75 eV": 27, "1 eV": 11, "1.25 eV": 8.9, "1.5 eV": 8.2, "2 eV": 8.1, "3 eV": 8.7, "5 eV": 8.7}, "plasmonic_quality_−ε1/ε2_at_633_nm": 0.19, "colour_CIELAB": {"L*": 68, "a*": 5, "b*": 5, "C*": 7}, "sunlight_absorbed_by_an_opaque_piece_percent": 42, "daylight_through_a_10_nm_film_percent": 48, "width_of_hyperbolic_range_eV": 0.0, "absorption_of_a_small_sphere_in_water_um2_per_um3": {"400 to 700 nm": 24, "700 to 1350 nm": 10}, "mean_interband_ε2_from_800_to_2500_nm": 21}, "ground_state": {"method": "r²SCAN", "program": "dft", "energy_above_hull_meV_per_atom": 1, "magnetic_order": "none"}, "notes_on_the_results": {"notes": ["The free electrons' plasma energy is 4.97 eV (5.1 across c and 4.6 along c). The mean ε₁ first rises through zero at 2.22 eV, but with an ε₂ of 7.9 that is too damped to count as a plasmon. The lowest zero that is sharp, or has little loss, is the plasmon at 13.05 eV.", "Up to 8 eV, the mean ε₂ of the transitions between bands has local peaks of 9.8 at 3.8 eV and 10 at 5.4 eV. It is already over 1 at 0.3 eV, the lowest energy that is looked at, so no onset is given. A clear window, in which it stays under 1 just above the plasmon, is looked for only where the plasmon lies under 5 eV.", "The absorption of a small sphere of it in water has no strong, clear peak between 0.5 and 5 eV. The sphere's plasmon needs ε₁ near −3.5 and a small ε₂."]}, "run_times": {"this_property": ["r²SCAN single point with independent-particle optics (10 atoms, 507 k-points, 153 bands, k·p interpolation between the k-points): 2.5 min on 4 vCPUs (AMD EPYC)."]}}